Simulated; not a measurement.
{"formula": "Zr2MnRu5Si2", "space_group": "P4/mbm", "property": "altermagnetism and spin splitting", "method": {"name": "r²SCAN", "program": "dft", "known_error": "Its classing of a given order agreed with a second analysis for all 137 antiferromagnets in our tests, and r²SCAN overstated the largest splitting by 40% in the one metal that we set against photoemission (Yang et al., arXiv:2405.12575)."}, "notes": ["The remaining notes are on the crystal's structure and ground state.", "r²SCAN can give a metal moments that are too large, or that the real one lacks, and can choose the wrong order."], "values": {"is_altermagnet": true, "largest_spin_moment_within_a_sphere_μB": 3.75, "wave_type": "g", "mean_splitting_in_the_top_1_eV_of_filled_states_eV": 0.016, "mean_splitting_in_the_bottom_1_eV_of_empty_states_eV": 0.013, "largest_splitting_in_those_filled_states_eV": 0.149, "largest_spin_polarisation_of_a_current_percent": 0, "is_clearly_below_other_sorts_of_order": true, "best_other_order_less_best_altermagnet_meV_per_magnetic_atom": 11}, "structure": {"cell": {"a": 9.676, "c": 3.222}, "sites": [["Zr", "4g", 0.1736, 0.6736, 0], ["Mn", "2a", 0, 0, 0], ["Ru", "2c", 0, 0.5, 0.5], ["Ru", "8j", 0.0696, 0.208, 0.5], ["Si", "4g", 0.3724, 0.8724, 0]], "relaxed_in": "r²SCAN", "starting_structure": "a calculated one from the Alexandria database"}, "ground_state": {"method": "r²SCAN", "program": "dft", "energy_above_hull_meV_per_atom": 52, "magnetic_order": "antiferromagnetic"}, "notes_on_the_results": {"notes": ["In the calculated order, spins are parallel out to 6.44 Å, and opposed in all of the Mn–Mn pairs at 6.84 Å and in all at 7.56 Å. The real crystal's pattern can be another.", "It is an altermagnet, of g-wave type. No translation or inversion takes one spin's atoms to the other's, but a twofold rotation does. So the two spins' bands are split, with a sign that changes across four surfaces through Γ. Of the orders that were searched, the best that isn't an altermagnet lies 11 meV per Mn higher. That compares the best order of each sort on the structure and k-points of the search's rougher runs, and so leaves out what each gains by relaxing. The two oppose about the same shares of the near pairs of spins, so a list of orders by those shares may show them as one. An order that alternates from cell to cell is no altermagnet. For each of the 5 distinct ways to double the cell, the one that is most like this order was also run, with no atom moved from this order's own relaxed structure. The lowest of those, which alternates across the (100) planes, lies 15 meV per Mn higher. The energy that is given for the best other order counts the lowest of the doubled cells too.", "The splittings leave out spin–orbit coupling, and are between each band and the same band of the other spin at its k-point. A mean splitting is over a mesh of 251 k-points that is skewed to keep off the planes where symmetry allows no splitting. The largest splitting found in the top 1 eV of the filled states is 0.15 eV, between −1.04 and −0.89 eV from the Fermi level, at a point near k = (0.4, 0.1, 0.46). Bands are paired in order of energy, which understates a splitting where they cross. By its symmetry, a current is unpolarised in every direction. Here k is in the reciprocal axes of the conventional cell."]}, "run_times": {"this_property": ["r²SCAN single point with band energies (20 atoms, 288 k-points, bands at 125 k-points, spin-polarised): 58 s on 16 vCPUs (Intel Xeon).", "r²SCAN single point, 6 runs (spin-polarised): from 26 s (20 atoms, 192 k-points) to 3.0 min (40 atoms, 96 k-points) on 16 vCPUs, summing to 11 min.", "Together these used 3.1 vCPU-hours."]}}